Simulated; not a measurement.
{"material": "amorphous Ge₄₇As₁₆Se₃₇", "nominal_atomic_percent": {"As": 16.0, "Ge": 47.0, "Se": 37.0}, "how_its_cells_were_made": "A learned potential (a NEP) cooled 6 melts of about 100 atoms (starting temperature 1200 K) at 0.7 K/ps, under 0.3 GPa, and another, PET-MAD, annealed them. VASP, in r²SCAN+rVV10 without spin, then relaxed each glass's atoms and volume at 0 K. The melts were cooled under a load, which was chosen to bring six trial glasses near their measured densities. So fast a quench leaves more disorder than a real glass has, and the composition may really crystallise or unmix.", "cell": "Number 4 of 6. One cell's values scatter about the glass's.", "atoms_in_the_cell": {"As": 16, "Ge": 47, "Se": 37}, "structure": {"method": "A learned potential's quench, last relaxed in r²SCAN+rVV10 by our DFT code.", "cubic_cell_side_angstrom": 13.735, "positions_angstrom": {"As": [[9.21, 7.58, 7.84], [11.32, 1.17, 0.39], [4.08, 4.57, 7.73], [6.5, 4.54, 7.25], [5.15, 0.42, 6.82], [11.67, 7.75, 7.09], [11.41, 9.05, 13.24], [9.66, 6.21, 11.36], [12.08, 9.04, 3.1], [12.81, 6.71, 2.78], [3.05, 8.26, 8.66], [4.87, 1.1, 2.75], [12.57, 3.61, 11.33], [7.53, 3.74, 9.36], [9.12, 9.24, 9.65], [9.81, 2.37, 12.53]], "Ge": [[5.93, 0.98, 12.95], [0.62, 1.9, 6.11], [1.63, 13.01, 12.01], [7.18, 6.65, 11.98], [11.14, 8.19, 10.78], [5.22, 5.65, 3.08], [10.91, 4.67, 12.79], [12.88, 0.42, 3.28], [10.79, 10.71, 8.57], [3.76, 6.22, 5.93], [3.81, 0.21, 4.79], [10.0, 12.75, 9.7], [4.18, 6.15, 9.76], [3.49, 13.25, 10.37], [2.88, 0.13, 8.06], [12.14, 6.7, 0.34], [3.96, 1.8, 0.5], [10.83, 9.22, 5.29], [2.72, 5.83, 0.13], [1.58, 1.03, 0.03], [7.6, 2.77, 13.52], [6.04, 4.32, 12.19], [13.31, 2.44, 13.38], [8.08, 10.05, 2.63], [11.25, 5.32, 5.94], [12.98, 9.51, 8.44], [12.18, 2.84, 3.11], [10.02, 4.02, 2.5], [6.56, 8.42, 1.41], [2.41, 11.64, 7.02], [6.06, 3.15, 3.6], [11.95, 12.83, 12.83], [9.39, 5.39, 9.08], [13.17, 10.83, 0.16], [0.93, 8.53, 10.1], [13.7, 10.95, 2.65], [4.24, 9.32, 0.74], [1.66, 6.69, 2.38], [8.7, 1.69, 8.45], [10.08, 8.92, 1.56], [4.2, 10.36, 8.28], [0.51, 5.29, 11.26], [9.53, 6.66, 3.05], [6.48, 2.44, 5.97], [6.51, 13.11, 2.13], [8.04, 2.54, 2.21], [7.18, 12.35, 6.58]], "Se": [[8.7, 1.53, 6.09], [5.82, 6.98, 5.07], [7.68, 13.27, 9.16], [8.57, 8.6, 4.59], [7.49, 6.14, 1.77], [13.17, 3.86, 5.15], [9.77, 12.21, 12.02], [6.16, 10.15, 7.04], [2.49, 2.17, 4.72], [4.65, 4.13, 0.7], [2.9, 11.79, 4.69], [1.54, 10.74, 12.67], [11.2, 4.19, 8.1], [4.01, 7.52, 12.81], [2.56, 5.18, 4.06], [2.42, 4.19, 12.11], [2.49, 8.87, 2.44], [13.28, 13.48, 10.92], [0.45, 7.09, 12.86], [4.65, 11.18, 10.49], [6.5, 7.07, 9.68], [8.68, 0.24, 2.43], [7.43, 8.85, 12.9], [0.2, 10.82, 6.66], [10.35, 11.36, 6.27], [9.07, 4.7, 4.71], [0.03, 3.84, 1.55], [0.55, 6.24, 9.14], [6.16, 12.43, 13.59], [1.28, 1.86, 8.4], [4.95, 1.36, 10.78], [11.52, 12.29, 2.79], [2.28, 7.99, 6.42], [10.9, 1.15, 9.18], [13.11, 0.01, 5.62], [1.22, 13.58, 2.08], [6.18, 11.36, 3.65]]}}, "density": {"method": "The volume that VASP's r²SCAN+rVV10 gave after the learned potential's quench.", "known_error": "It was about 4% under the measured density in 32 chalcogenide glasses and films.", "g_per_cm3": 4.83}, "thermal_conductivity": {"method": "Calculated by the harmonic theory of Allen and Feldman, in r²SCAN+rVV10 without spin, by our plane-wave PAW DFT code. That relaxed the cell's atoms again at its volume, to 0.003 eV/Å, and found its force constants by perturbation theory, at 300 eV and Γ. They were interpolated to 4×4×4 wavevectors, with the long-ranged forces of the Born charges. A mode's diffusivity sums its couplings to the others by the heat flux, and we gave that sum's delta function a Gaussian's standard deviation of 0.45 meV, which is four spacings of the lower half of the modes. The modes have Bose–Einstein statistics, and the structure is frozen at every temperature. Anharmonicity, the long free paths of sound waves, any electrons' heat and a film's interfaces are left out.", "known_error": "It usually reads low, and it failed its check on changes. For about 35 chalcogenide glasses and films at room temperature, it gave a median of about 0.75 of the measured value, and 0.6 to 1.15 for eight in ten. Most bulk selenides read about 0.7, as did Ge₂Sb₂Te₅, the best-measured film, while one laboratory's films and two Te-rich glasses mostly read high. It followed the changes among bulk Ge–Ga–Se glasses, but among like tellurides it did worse than assuming none. Other temperatures are unchecked, and many such glasses soften or crystallise below 600 K.", "at_300_k_w_per_m_k": 0.214, "along_x_y_and_z_at_300_k_w_per_m_k": [0.216, 0.219, 0.207], "by_temperature_w_per_m_k": {"100 K": 0.187, "150 K": 0.202, "200 K": 0.209, "250 K": 0.212, "300 K": 0.214, "400 K": 0.216, "500 K": 0.217, "600 K": 0.218}}, "dielectric_response": {"method": "Perturbation theory in r²SCAN+rVV10 by our DFT code, on one shifted k-point, with the ions' part from the harmonic modes at Γ. One soft mode can dominate that part in a cell.", "known_error": "These weren't checked against measurements, and defect levels in a quenched cell's gap can inflate them. In 99 chalcogenide cells the electronic constant was a median 6% above that of a method in VASP, and the static one 9%. In this cell, the program warned that the k-points may be too few for this response.", "electronic_dielectric_constant": 14.5, "static_dielectric_constant": 21.1, "mean_born_charges_e": {"As": -0.52, "Ge": 1.8, "Se": -2.06}}, "run_times": ["r²SCAN+rVV10 relaxation, perturbation theory with a field and Allen–Feldman sums in our DFT code (100 atoms): 887 s on 16 vCPUs (AMD EPYC)."]}